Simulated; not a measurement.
{"formula": "PtRhO4", "space_group": "P2/m", "property": "optical response and colour of a metal", "method": {"name": "r²SCAN", "program": "dft", "known_error": "In our tests on 21 metals, its reflectance near 633 nm missed the measured one by 4 percentage points in the median, but by 19 to 28 in copper, TiN and AuAl₂, and in an earlier test by 38 in VN."}, "notes": ["The spectrum is that of independent particles, without local fields or spin–orbit coupling. The free electrons' damping isn't calculated, but taken as 0.1 eV. The transitions between bands are smeared by 0.1 eV, and their lifetimes, which would smooth peaks and dips, are left out.", "A reflectance is a flat surface's at normal incidence, and the colour is that of its mirror reflection in daylight. They and ε are means over polarisations. The film is free-standing and has that mean ε, and the sunlight is AM1.5G. The sphere is far smaller than the wavelength, and a value for a range is a mean over photon energy. The dip is the lowest clear local minimum from 390 to 750 nm, and its place is only rough.", "These are the figures of the magnetic order that is given, and can change much with that order. The plasma energy and colour can be far off if the moments are false.", "The lowest plasmon is taken as the first energy at which ε₁ rises through zero with an ε₂ under 2, or under 5 if that zero is sharp. The strongest peak of energy loss can lie far higher. Over 8 eV ε₁ often grazes zero, so the plasmon can be many eV wide, and another zero could have counted. Its energy hasn't been tested against measurement.", "The remaining notes are on the crystal's structure and ground state.", "Without a U, r²SCAN can turn an insulating oxide or halide with moments into a metal.", "The magnetic orders were compared without spin–orbit coupling, which is strong on Rh, and can change which is lowest.", "r²SCAN can give a metal moments that are too large, or that the real one lacks, and can choose the wrong order."], "caution": "The crystal's structure or ground state is in some doubt; see the notes after the results.", "values": {"unscreened_plasma_energy_of_free_electrons_eV": 1.86, "least_unscreened_plasma_energy_over_polarisations_eV": 1.67, "polarisation_of_plasmon_and_onset": "in the direction in which the crystal conducts best", "lowest_plasmon_eV": 9.45, "interband_onset_eV": null, "reflectance_percent": {"450 nm": 32, "550 nm": 27, "633 nm": 26, "650 nm": 27}, "permittivity_at_633_nm": {"ε1": 6.8, "ε2": 5.1}, "dip_in_reflectance": {"wavelength_nm": 620, "reflectance_percent": 26}, "interband_ε2": {"0.5 eV": 10, "0.75 eV": 7.7, "1 eV": 9.5, "1.25 eV": 8.2, "1.5 eV": 6.7, "2 eV": 4.9, "3 eV": 6.3, "5 eV": 9.3}, "colour_CIELAB": {"L*": 60, "a*": 0, "b*": -6, "C*": 6}, "sunlight_absorbed_by_an_opaque_piece_percent": 69, "daylight_through_a_10_nm_film_percent": 56, "width_of_hyperbolic_range_eV": 0.0, "absorption_of_a_small_sphere_in_water_um2_per_um3": {"400 to 700 nm": 9.3, "700 to 1350 nm": 7.1}, "mean_interband_ε2_from_800_to_2500_nm": 8.4}, "structure": {"cell": {"a": 4.426, "b": 3.119, "c": 4.594, "beta": 90.11}, "sites": [["Pt", "1a", 0, 0, 0], ["Rh", "1h", 0.5, 0.5, 0.5], ["O", "2m", 0.2817, 0, 0.3341], ["O", "2n", 0.2238, 0.5, 0.836]], "relaxed_in": "r²SCAN", "starting_structure": "a calculated one from the Open Quantum Materials Database"}, "ground_state": {"method": "r²SCAN", "program": "dft", "energy_above_hull_meV_per_atom": 11, "magnetic_order": "ferromagnetic", "kind_of_order_is_decided_in_this_method": false}, "notes_on_the_results": {"notes": ["The free electrons' plasma energy is 1.86 eV (2.0 at 13° from a, 1.9 along b and 1.7 at 13° from c). The plasmon is given for light polarised in the direction in which the crystal conducts best. That polarisation's ε₁ first rises through zero at 0.51 eV, but with an ε₂ of 16 that is too damped to count as a plasmon. The lowest zero that is sharp, or has little loss, is the plasmon at 9.45 eV.", "Up to 8 eV, the mean ε₂ of the transitions between bands has a local peak of 10 at 5.3 eV. For light polarised in the direction in which the crystal conducts best, the ε₂ of the transitions between bands is already over 1 at 0.3 eV, the lowest energy that is looked at, so no onset is given. A clear window, in which it stays under 1 just above the plasmon, is looked for only where the plasmon lies under 5 eV.", "At 633 nm, depending on the polarisation, the reflectance runs from 22 to 30%, a contrast of 7 points by the unrounded values.", "The absorption of a small sphere of it in water has no strong, clear peak between 0.5 and 5 eV, but rises to 32 μm² per μm³ by 5 eV. The sphere's plasmon needs ε₁ near −3.5 and a small ε₂.", "From 5.91 eV to 6.31 eV, ε₁ is negative for one polarisation and positive for another, and that is the widest of several such stretches. But to count as hyperbolic it has to be larger in size than ε₂ in both, and no such range is 0.05 eV wide. Within that stretch it comes nearest at 6.17 eV, where ε is −1.0 + 11i along b and 0.85 + 8.8i at 11° from c.", "The remaining notes are on the crystal's structure and ground state.", "The magnetic order is undecided, since the lowest states are too close to rank with confidence."]}, "run_times": {"this_property": ["r²SCAN single point with independent-particle optics (6 atoms, 1,408 k-points, 704-point k-mesh for the optics, 62 bands, k·p interpolation between the k-points, spin-polarised): 37 s on 16 vCPUs (AMD EPYC)."]}}